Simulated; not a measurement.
{"formula": "Ca3Si4P6", "space_group": "P2_1/m", "property": "relaxed structure and formation energy", "method": {"name": "r²SCAN", "program": "dft", "known_error": "On compounds other than oxides and halides in our tests, it missed measured formation enthalpies by 0.06 eV per atom and volumes by 1.6% on average. Its competing phases and elements may have used any of our builds. Put on one zero, their energies agreed within 0.13 meV per atom in nine of ten, but about one magnetic run in fifty ended in another state."}, "notes": ["A learned potential took the relaxation's first steps, and DFT finished it. No distortion of lower symmetry was looked for, except any that an order of spins or orbitals brings, so the crystal may be unstable against one.", "The hull is built from a list of measured and predicted phases of these elements, in the same method. Most of those were relaxed by a learned potential and then loosely by DFT, which in a few left the potential's cell as it was.", "A label such as Ca1 counts that element's sites, in the structure's order.", "The formation energy is relative to fcc Ca, diamond Si and black P (measured enthalpies usually start from red P or else from white P, which lies higher).", "Our list of phases has no other structure of this formula, so none was compared."], "caution": "Some of these results are doubtful; see the notes after them.", "structure": {"cell": {"a": 7.275, "b": 7.096, "c": 10.765, "beta": 99.85}, "sites": [["Ca", "2e", 0.0034, 0.25, 0.0211], ["Ca", "2e", 0.4167, 0.25, 0.6632], ["Ca", "2e", 0.9098, 0.25, 0.6482], ["Si", "2e", 0.3216, 0.25, 0.3151], ["Si", "2e", 0.8358, 0.25, 0.3166], ["Si", "4f", 0.4758, 0.5767, 0.9038], ["P", "2e", 0.113, 0.25, 0.4446], ["P", "2e", 0.6076, 0.25, 0.4366], ["P", "4f", 0.1891, 0.0028, 0.8118], ["P", "4f", 0.2824, 0.5028, 0.1869]], "relaxed_in": "r²SCAN", "before_relaxation": {"source": "a guess, made by putting other elements into another crystal's structure, and relaxing or resizing it with learned potentials", "space_group": "P2_1/m", "cell": {"a": 7.301, "b": 7.131, "c": 10.719, "beta": 99.96}, "sites": [["Ca", "2e", 0.0025, 0.25, 0.016], ["Ca", "2e", 0.4172, 0.25, 0.663], ["Ca", "2e", 0.9098, 0.25, 0.647], ["Si", "2e", 0.3208, 0.25, 0.3139], ["Si", "2e", 0.8362, 0.25, 0.3147], ["Si", "4f", 0.4763, 0.5786, 0.9044], ["P", "2e", 0.1128, 0.25, 0.4436], ["P", "2e", 0.6077, 0.25, 0.4347], ["P", "4f", 0.1889, 0.0034, 0.8124], ["P", "4f", 0.282, 0.5033, 0.1868]]}}, "values": {"formation_energy_eV_per_atom": -0.717, "energy_above_hull_meV_per_atom": 59, "cohesive_energy_eV_per_atom": 4.2, "band_gap_eV": 0.56, "gap_is_direct": false, "least_direct_gap_eV": 0.72, "density_g_per_cm3": 2.54, "volume_Å3_per_atom": 21.06, "magnetic_order": "none", "dimensions_of_bonding": 3, "is_polar": false, "nearest_neighbours_Å": {"Si–P": 2.22, "Ca–P": 2.85}, "neighbours": {"Ca1": "8 P (4 at 3.05, 2 at 3.29 and 2 at 3.32 Å) [CaP₈ cube]", "Ca2": "8 P (6 at 2.94 to 3.05 and 2 at 3.70 Å), 3 Si (2 at 3.45 and 1 at 3.69 Å) and 2 Ca at 3.62 and 3.66 Å", "Ca3": "8 P (6 at 2.85 to 3.01 and 2 at 3.68 Å), 1 Si at 3.52 Å and 2 Ca at 3.62 and 3.66 Å", "Si1 and Si2": "4 P at 2.23 to 2.27 Å [SiP₄ tetrahedron]", "Si3": "2 P at 2.22 and 2.23 Å and 2 Si at 2.31 and 2.46 Å", "P1 and P2": "2 Si at 2.23 to 2.27 Å (105 to 111° apart) and 4 Ca (2 at 2.85 to 3.01 and 2 at 3.68 to 3.70 Å)", "P3 and P4": "2 Si at 2.22 to 2.25 Å (92° apart) and 4 Ca at 3.01 to 3.32 Å"}, "shortest_distances_of_other_pairs_Å": {"Ca–Ca": 3.58}, "lowest_mixture_of_other_formulas": [{"formula": "Ca3Si2P4", "space_group": "P2_1/c", "share_of_atoms": 0.692, "formation_energy_eV_per_atom": -1.041, "structure_is_from": "the Materials Project"}, {"formula": "SiP", "space_group": "Cmc2_1", "share_of_atoms": 0.308, "formation_energy_eV_per_atom": -0.182, "structure_is_from": "the Materials Project"}], "energy_above_that_mixture_meV_per_atom": 59}, "notes_on_the_results": {"notes": ["With a gap as narrow as this crystal's, r²SCAN can put the wrong valley lowest, as it does in Ge.", "Through its 8 P, Ca1 shares faces with 3 Ca, edges with 4 Ca and 2 Si, and corners with 4 Ca and 12 Si. Through its 8 P, Ca2 shares faces with 2 Ca, edges with 6 Ca and 7 Si, and corners with 6 Ca and 2 Si. Through its 8 P, Ca3 shares faces with 3 Ca, edges with 6 Ca and 5 Si, and corners with 2 Ca and 6 Si. Through their 4 P, Si1 and Si2 each share edges with 6 Ca, and corners with 4 Ca and 4 Si (Si–P–Si 92 to 111°). Through its 2 P, Si3 shares an edge with 1 Ca, and corners with 6 Ca and 2 Si (Si–P–Si 92°).", "The relaxed crystal is itself among the listed phases, one built by analogy with a form of Ba₃Si₄P₆.", "No moments survive from a start with parallel spins.", "The band gap is indirect, from a point near k = (0.27, 0, −0.08) to Γ. At their nearest, the two edges' k-points lie 0.23 Å⁻¹ apart. The least direct gap lies at a point near k = (0.06, 0, −0.04). Here k is in the reciprocal axes of the conventional cell.", "At its size, the gap in r²SCAN is typically 20 to 40% too narrow, by our tests, and can be under half the real one."]}, "run_times": {"relaxation_and_ground_state": ["The learned potential PET-MAD, first guess at the structure, which DFT may not use (26 atoms): 14 s on 4 vCPUs (AMD EPYC).", "r²SCAN single point, 2 runs (26 atoms): 12 s (24 k-points, spin-polarised) and 12 s (72 k-points) on 16 vCPUs (AMD EPYC).", "r²SCAN relaxation (26 atoms, 36 k-points, 7 steps): 42 s on 16 vCPUs (Intel Xeon).", "r²SCAN single point with band energies, 3 runs (26 atoms, 48 k-points): from 10 s (bands at 11 k-points) to 31 s (bands at 97 k-points) on 16 vCPUs (AMD EPYC), summing to 59 s.", "Together these used 34 vCPU-minutes."]}}